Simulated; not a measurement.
{"formula": "Ba4HfAs4", "space_group": "P4_2/nmc", "property": "Bader charges", "method": {"name": "r²SCAN+rVV10, with Bader's analysis of the density", "program": "our DFT code", "known_error": "In our tests on over 100 crystals, our DFT code's and VASP's mean charges of an element differed by 0.01 e in the median, and by about 0.3 e at most, in perchlorates, where our DFT code's match a calculation with all the electrons."}, "notes": ["A Bader charge is not an oxidation state: in a salt it's usually smaller, and in an alloy it also counts how the atoms share the space.", "Our own script averages the atoms' charges, and gives any maximum of the density on a bond between two like atoms of a non-metal or metalloid to those atoms.", "The values leave out spin–orbit coupling."], "caution": "The crystal's structure or ground state is in some doubt; see the notes after the results.", "structure": {"origin_choice": 2, "cell": {"a": 9.409, "c": 7.109}, "sites": [["Ba", "8g", 0.25, 0.0255, 0.584], ["Hf", "2a", 0.75, 0.25, 0.75], ["As", "8g", 0.25, 0.5238, 0.0458]], "relaxed_in": "r²SCAN+rVV10", "starting_structure": "a calculated one from the Alexandria database"}, "values": {"mean_charges_e": {"Ba": 1.33, "Hf": 1.59, "As": -1.73}, "mean_basin_volumes_Å3": {"Ba": 30.5, "Hf": 16.1, "As": 44.2}}, "ground_state": {"method": "r²SCAN+rVV10", "program": "our DFT code", "energy_above_hull_meV_per_atom": 21, "magnetic_order": "none"}, "notes_on_the_results": {"notes": ["The remaining notes are on the crystal's structure and ground state.", "The crystal lies 21 meV per atom above another structure of this formula, one built by analogy with a form of Ba₄TiAs₄, in space group P-43n.", "At its size, the gap in r²SCAN+rVV10 is typically 20 to 40% too narrow, by our tests, and can be under half the real one."]}, "run_times": {"this_property": ["Our DFT code, r²SCAN+rVV10 single point with Bader charges (18 atoms, 72 k-points): 40 s on 4 vCPUs (AMD EPYC)."]}}